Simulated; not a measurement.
{"formula": "Cs5Ga3Se7", "space_group": "C2/m", "property": "electric field gradients and quadrupole couplings", "method": {"name": "r²SCAN+rVV10", "program": "dft", "known_error": "In our tests on 74 crystals, 83 quadrupole couplings of various elements lay typically 10% from the measured ones, and within 25% four times in five, though small ones can be far off."}, "notes": ["The gradients are for atoms at rest. Vzz is the tensor's principal value of largest size. A coupling is the size of eQVzz/h, for the isotope's tabulated quadrupole moment Q (Stone, IAEA, INDC(NDS)-0833, 2021). A site's number counts its element's sites in the structure's order.", "The remaining notes are on the crystal's structure and ground state.", "The gap in r²SCAN+rVV10 is typically 20 to 30% too narrow, by our tests."], "caution": "Some of these results are doubtful; see the notes after them.", "values": {"sites": {"Cs1": {"Vzz_1e21_V_per_m2": 5.0, "asymmetry": 0.22, "isotope": "133Cs", "quadrupole_coupling_size_MHz": 0.415, "highest_NQR_line_MHz": 0.088}, "Cs2": {"Vzz_1e21_V_per_m2": -4.54, "asymmetry": 0.15, "isotope": "133Cs", "quadrupole_coupling_size_MHz": 0.377, "highest_NQR_line_MHz": 0.081}, "Cs3": {"Vzz_1e21_V_per_m2": -5.88, "asymmetry": 0.6, "isotope": "133Cs", "quadrupole_coupling_size_MHz": 0.488, "highest_NQR_line_MHz": 0.1}, "Cs4": {"Vzz_1e21_V_per_m2": 4.98, "asymmetry": 0.2, "isotope": "133Cs", "quadrupole_coupling_size_MHz": 0.413, "highest_NQR_line_MHz": 0.088}, "Ga1": {"Vzz_1e21_V_per_m2": -1.32, "asymmetry": 0.09, "Vzz_axis": "at 49° to its shortest bond (to Se)", "isotope": "69Ga", "quadrupole_coupling_size_MHz": 5.45, "highest_NQR_line_MHz": 2.73}, "Ga2": {"Vzz_1e21_V_per_m2": 2.36, "asymmetry": 0.31, "Vzz_axis": "along b", "isotope": "69Ga", "quadrupole_coupling_size_MHz": 9.75, "highest_NQR_line_MHz": 4.96}, "Ga3": {"Vzz_1e21_V_per_m2": 5.85, "asymmetry": 0.95, "Vzz_axis": "at 88° to its shortest bond (to Se)", "isotope": "69Ga", "quadrupole_coupling_size_MHz": 24.2, "highest_NQR_line_MHz": 13.8}, "Se1": {"Vzz_1e21_V_per_m2": -21.9, "asymmetry": 0.56}, "Se2": {"Vzz_1e21_V_per_m2": -21.2, "asymmetry": 0.56}, "Se3": {"Vzz_1e21_V_per_m2": -20.2, "asymmetry": 0.68}, "Se4": {"Vzz_1e21_V_per_m2": 23.8, "asymmetry": 0.24}, "Se5": {"Vzz_1e21_V_per_m2": -22.7, "asymmetry": 0.38}}}, "structure": {"cell": {"a": 18.158, "b": 12.712, "c": 9.69, "beta": 108.6}, "sites": [["Cs", "4g", 0, 0.1478, 0], ["Cs", "4h", 0, 0.2866, 0.5], ["Cs", "4i", 0.4233, 0, 0.8066], ["Cs", "8j", 0.2321, 0.2052, 0.7814], ["Ga", "4i", 0.0717, 0, 0.4418], ["Ga", "4i", 0.2132, 0, 0.3158], ["Ga", "4i", 0.3479, 0, 0.1642], ["Se", "4i", 0.0663, 0, 0.6884], ["Se", "4i", 0.2031, 0, 0.0635], ["Se", "4i", 0.3517, 0, 0.4243], ["Se", "8j", 0.0968, 0.3454, 0.8944], ["Se", "8j", 0.1438, 0.1448, 0.3849]], "relaxed_in": "r²SCAN+rVV10", "starting_structure": "a measured one from the Crystallography Open Database"}, "ground_state": {"method": "r²SCAN+rVV10", "program": "dft", "energy_above_hull_meV_per_atom": 7, "magnetic_order": "none"}, "notes_on_the_results": {"notes": ["By Löwdin's projections, Ga1's p orbital along the axis of Vzz holds 0.56 electrons, and the two across it 0.60 each on average; Ga2's p orbital along the axis of Vzz holds 0.59 electrons, and the two across it 0.58 each on average; Ga3's p orbital along the axis of Vzz holds 0.57 electrons, and the two across it 0.60 each on average. These counts move charge from anions to cations, so they compare only between sites with like neighbours, and to about 0.03 electron. In our tests an imbalance of under 0.2 electron followed the gradient poorly.", "Where the asymmetry is near 1, Vzz's sign and axis say little."]}, "run_times": {"this_property": ["r²SCAN+rVV10 single point with electric field gradients (30 atoms, 36 k-points): 38 s on 16 vCPUs (AMD EPYC).", "r²SCAN+rVV10 single point (30 atoms, 36 k-points): 58 s on 16 vCPUs (AMD EPYC).", "Together these used 26 vCPU-minutes."]}}